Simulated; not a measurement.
{"formula": "Tl2SnS3", "space_group": "C2/m", "property": "spin–orbit splittings at the band edges", "method": {"name": "r²SCAN with spin–orbit coupling", "program": "dft", "known_error": "In our tests on 11 semiconductors with no atom heavier than tellurium, r²SCAN's split-off energies were typically 5% under the measured ones (in Carrier and Wei, arXiv:cond-mat/0403409), while its gaps are usually too narrow, and its spin splittings have had only one test against measurement (Sakano et al., arXiv:1205.3005)."}, "notes": ["The bands, and so the gap, were made self-consistent with spin–orbit coupling, with no atom moved.", "The crystal has an inversion, which with time reversal keeps every level twofold, so no band's spins are split.", "Coordinates of k are in the reciprocal axes of the conventional cell.", "The remaining notes are on the crystal's structure and ground state.", "A real form can lie above another if it is made at high pressure or temperature. DFT can also misrank two forms, as r²SCAN puts rutile above anatase, and hcp Co above bcc.", "Without spin–orbit coupling, a narrow gap in r²SCAN+rVV10 of a compound of Sb, Te, Hg or Tl can be too wide as well as too narrow.", "With spin–orbit coupling a gap in r²SCAN+rVV10 is usually too narrow, so it needn't be nearer the real one than the gap without."], "caution": "The crystal's structure or ground state is in some doubt; see the notes after the results.", "structure": {"cell": {"a": 22.97, "b": 3.851, "c": 7.376, "beta": 93.69}, "sites": [["Tl", "4i", 0.0076, 0, 0.2535], ["Tl", "4i", 0.1614, 0, 0.7854], ["Sn", "4i", 0.3496, 0, 0.7224], ["S", "4i", 0.2172, 0, 0.2815], ["S", "4i", 0.4099, 0, 0.4742], ["S", "4i", 0.4139, 0, 0.9874]], "relaxed_in": "r²SCAN+rVV10", "starting_structure": "a measured one from the Crystallography Open Database"}, "values": {"r²SCAN_gap_without_the_coupling_eV": 1.11, "r²SCAN_gap_with_the_coupling_eV": 0.87, "valence_top_at": "Γ", "conduction_bottom_at": "near k = (0.04, 0.46, 0)", "valence_spin_splitting_meV": 0, "valence_spin_splitting_coefficient_α_eV_Å": 0, "conduction_spin_splitting_meV": 0, "conduction_spin_splitting_coefficient_α_eV_Å": 0}, "measured": ["Measured: band gap 1.44 eV (indirect).", "Measured: band gap 1.44 eV (monoclinic)."], "ground_state": {"method": "r²SCAN+rVV10", "program": "dft", "energy_above_hull_meV_per_atom": 18, "magnetic_order": "none"}, "notes_on_the_results": {"notes": ["Without the coupling, neither edge is a threefold level that lies clear of the other bands, so no split-off energy is given.", "The remaining notes are on the crystal's structure and ground state.", "The crystal lies 18 meV per atom above another structure of this formula, one from our own calculations in space group Pnma."]}, "run_times": {"this_property": ["r²SCAN single point, 2 runs (12 atoms): 5 s (36 k-points) and 11 s (120 k-points) on 4 vCPUs (AMD EPYC).", "r²SCAN single point with band energies (12 atoms, 36 k-points, bands at 75 k-points): 10 s on 16 vCPUs (AMD EPYC).", "r²SCAN single point with band energies, 2 runs (12 atoms, 36 k-points): 7 s (bands at 15 k-points) and 9 s (bands at 20 k-points) on 4 vCPUs (AMD EPYC).", "r²SCAN+SOC single point with band energies (12 atoms, 36 k-points, with a search for the band edges over many further k-points): 23 s on 16 vCPUs (AMD EPYC).", "Together these used 11 vCPU-minutes."]}}